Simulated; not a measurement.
{"formula": "Sr2PtSn6", "space_group": "P-3m1", "property": "Mössbauer parameters", "of": {"nucleus": "119Sn"}, "method": {"name": "r²SCAN", "program": "dft", "known_error": "In our tests its isomer shifts missed 27 measured ones by 0.12 mm/s on average, and its splittings were typically a quarter off, and too large for tin(II)."}, "notes": ["The parameters are for atoms at rest. Velocities are for the γ ray of 23.87 keV. The splitting has the sign of eQVzz, for the excited level's tabulated quadrupole moment Q of −132 mb (Stone, IAEA, INDC(NDS)-0833, 2021).", "The isomer shift is against CaSnO₃ or SnO₂, from the density at the nucleus by a straight line that is fitted to the measured shifts of 27 sites. How well it ranks similar crystals hasn't been tested.", "Spin–orbit coupling is left out, which can move the gradients at and beside Pt and Sn. In our tests it moved some heavy elements' by next to nothing, and Bi's in Bi₂Se₃ by over half.", "The remaining notes are on the crystal's structure and ground state.", "r²SCAN puts grey tin, the reference for Sn, about 0.1 eV per atom too far below white tin, the metal (against the real difference in Mehl et al., arXiv:2010.07168). So a metal's formation energy can be about 0.1 eV too high for each Sn atom, as our fit to measured intermetallics also finds, with a wide scatter. That changes its energy above the hull only where elemental Sn is a competing phase."], "structure": {"cell": {"a": 6.797, "c": 6.039}, "sites": [["Sr", "2d", "1/3", "2/3", 0.1676], ["Pt", "1a", 0, 0, 0], ["Sn", "6i", 0.1725, 0.8275, 0.6907]], "relaxed_in": "r²SCAN", "starting_structure": "a calculated one from the Alexandria database"}, "values": {"sites": {"Sn": {"isomer_shift_mm_per_s": 2.3, "quadrupole_splitting_mm_per_s": 0.79, "Vzz_1e21_V_per_m2": -8.99, "asymmetry": 0.62, "Vzz_axis": "at 33° to its shortest bond (to Pt)"}}}, "ground_state": {"method": "r²SCAN", "program": "dft", "energy_above_hull_meV_per_atom": 60, "magnetic_order": "none"}, "notes_on_the_results": {"notes": ["By Löwdin's projections, Sn's valence shell holds 1.46 s and 2.60 p electrons, of which the p orbital along the axis of Vzz holds 0.94 electrons, and the two across it 0.83 each on average. These counts move charge from anions to cations, so they compare only between sites with like neighbours, and to about 0.03 electron. In our tests an imbalance of under 0.2 electron followed the gradient poorly. In a few test crystals an s electron was worth about +3.6 mm/s of shift, and a p electron −0.4."]}, "run_times": {"this_property": ["r²SCAN single point with electric field gradients, 2 runs (9 atoms): 13 s (900 k-points) and 17 s (2,058 k-points) on 16 vCPUs (AMD EPYC).", "r²SCAN single point (9 atoms, 486 k-points): 22 s on 4 vCPUs (AMD EPYC).", "Together these used 9.5 vCPU-minutes."]}}